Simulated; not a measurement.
{"formula": "CaZnOS", "space_group": "P6_3mc", "property": "electronic permittivity and Born charges", "method": {"name": "HSE06 perturbation theory, with the ions held, on the structure from r²SCAN", "program": "dft", "known_error": "In our tests of HSE06 on 19 crystals without moments, the electronic permittivity was typically 2% from the measured one, and at worst 35% too low."}, "notes": ["Those differ slightly, which adds to the error of any difference between the runs, and can by itself fail a check.", "The indices and the reflectance, at normal incidence, hold well below the gap and above the vibrations, and the polarisability is by Clausius and Mossotti's relation. A single permittivity is a mean over directions, and the single index and the reflectance follow from the mean electronic permittivity. The principal indices are listed lowest first, and the birefringence is their spread.", "Tensors have x along a and y in the plane of a and b, and a Born tensor is that of the atom at its site's listed position, with a row for each direction of the field.", "The structure's stability wasn't tested in HSE06.", "The remaining notes are on the crystal's structure and ground state.", "The gap in r²SCAN is typically 20 to 30% too narrow, by our tests."], "caution": "Some of these results are doubtful; see the notes after them.", "values": {"electronic_permittivity": 4.23, "refractive_index": 2.06, "principal_refractive_indices": [1.966, 2.101, 2.101], "birefringence": 0.135, "reflectance_below_the_gap": 0.12, "electronic_polarisability_Å3_per_formula_unit": 8.55, "electronic_permittivity_tensor": [[4.41, 0, 0], [0, 4.41, 0], [0, 0, 3.87]], "born_charges_e": [{"site": "Ca", "mean": 2.46, "tensor": [[2.42, 0, 0], [0, 2.42, 0], [0, 0, 2.54]]}, {"site": "Zn", "mean": 1.95, "tensor": [[2.06, 0, 0], [0, 2.06, 0], [0, 0, 1.74]]}, {"site": "O", "mean": -2.31, "tensor": [[-2.12, 0, 0], [0, -2.12, 0], [0, 0, -2.69]]}, {"site": "S", "mean": -2.1, "tensor": [[-2.35, 0, 0], [0, -2.35, 0], [0, 0, -1.6]]}]}, "structure": {"cell": {"a": 3.75, "c": 11.333}, "sites": [["Ca", "2b", "1/3", "2/3", 0], ["Zn", "2a", 0, 0, 0.229], ["O", "2a", 0, 0, 0.0616], ["S", "2b", "1/3", "2/3", 0.3107]], "relaxed_in": "r²SCAN", "starting_structure": "a calculated one from the Materials Project"}, "ground_state": {"method": "r²SCAN", "program": "dft", "energy_above_hull_meV_per_atom": 5, "magnetic_order": "none"}, "notes_on_the_results": {"notes": ["The field's k-mesh was a little too coarse. So HSE06's response is corrected by two thirds of the change that r²SCAN shows from that mesh to a converged one, since HSE06's electronic permittivity changed by about that share in our tests. Uncorrected, the mean electronic permittivity is 4.21."]}, "run_times": {"this_property": ["HSE06 single point (8 atoms, 32 k-points): 14 s on 16 vCPUs (AMD EPYC).", "HSE06 DFPT permittivity and Born charges with their ground state, 2 runs (8 atoms): 1.8 min (32 k-points) and 2.8 min (72 k-points) on 16 vCPUs (AMD EPYC).", "r²SCAN DFPT permittivity and Born charges with their ground state (8 atoms, 72 k-points): 31 s on 4 vCPUs (AMD EPYC).", "r²SCAN DFPT permittivity and Born charges with their ground state (8 atoms, 72 k-points, 72-point k-mesh for the density and further k-points of its own for the field's response): 20 s on 4 vCPUs (AMD EPYC).", "Together these used 80 vCPU-minutes."]}}